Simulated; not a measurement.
{"formula": "CaCuSn", "space_group": "Pnma", "property": "Bader charges", "method": {"name": "r²SCAN, with Bader's analysis of the density", "program": "our DFT code", "known_error": "In our tests on over 100 crystals, our DFT code's and VASP's mean charges of an element differed by 0.01 e in the median, and by about 0.3 e at most, in perchlorates, where our DFT code's match a calculation with all the electrons."}, "notes": ["A Bader charge is not an oxidation state: in a salt it's usually smaller, and in an alloy it also counts how the atoms share the space.", "Our own script averages the atoms' charges, and gives any maximum of the density on a bond between two like atoms of a non-metal or metalloid to those atoms.", "Electrons between the atoms, as in an electride, count as an atom's unless the density has a maximum there.", "The values leave out spin–orbit coupling."], "values": {"mean_charges_e": {"Ca": 1.36, "Cu": -0.57, "Sn": -0.79}, "mean_basin_volumes_Å3": {"Ca": 14.3, "Cu": 20.4, "Sn": 31.3}}, "structure": {"cell": {"a": 7.376, "b": 4.555, "c": 7.861}, "sites": [["Ca", "4c", 0.0075, 0.25, 0.2028], ["Cu", "4c", 0.3098, 0.25, 0.9155], ["Sn", "4c", 0.1926, 0.25, 0.5878]], "relaxed_in": "r²SCAN", "starting_structure": "a calculated one from the Alexandria database"}, "ground_state": {"method": "r²SCAN", "program": "our DFT code", "energy_above_hull_meV_per_atom": 7, "magnetic_order": "none"}, "run_times": {"this_property": ["Our DFT code, r²SCAN single point with Bader charges (12 atoms, 320 k-points): 35 s on 4 vCPUs (AMD EPYC)."]}}